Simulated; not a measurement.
{"formula": "C21H16FN", "space_group": "P-1", "property": "spin–orbit splittings at the band edges", "method": {"name": "r²SCAN with spin–orbit coupling", "program": "dft", "known_error": "In our tests on 11 semiconductors with no atom heavier than tellurium, r²SCAN's split-off energies were typically 5% under the measured ones (in Carrier and Wei, arXiv:cond-mat/0403409), while its gaps are usually too narrow, and its spin splittings have had only one test against measurement (Sakano et al., arXiv:1205.3005)."}, "notes": ["The bands, and so the gap, were made self-consistent with spin–orbit coupling, with no atom moved.", "The crystal has an inversion, which with time reversal keeps every level twofold, so no band's spins are split.", "Coordinates of k are in the reciprocal axes of the conventional cell.", "The remaining notes are on the crystal's structure and ground state.", "In a crystal of molecules, the gap in r²SCAN+rVV10 was typically 35 to 45% narrower than by G₀W₀ in our tests."], "structure": {"cell": {"a": 8.73, "b": 8.654, "c": 10.279, "alpha": 74.95, "beta": 77.17, "gamma": 82.07}, "sites": [["C", "2i", 0.0188, 0.2987, 0.0745], ["C", "2i", 0.035, 0.2483, 0.4899], ["C", "2i", 0.0583, 0.2591, 0.3457], ["C", "2i", 0.0923, 0.7052, 0.6915], ["C", "2i", 0.114, 0.6868, 0.8252], ["C", "2i", 0.1257, 0.7204, 0.4656], ["C", "2i", 0.154, 0.2131, 0.5761], ["C", "2i", 0.1546, 0.3077, 0.6677], ["C", "2i", 0.1701, 0.2697, 0.106], ["C", "2i", 0.182, 0.8546, 0.2184], ["C", "2i", 0.1871, 0.2516, 0.2391], ["C", "2i", 0.2104, 0.7226, 0.3251], ["C", "2i", 0.2597, 0.8597, 0.0843], ["C", "2i", 0.2678, 0.0829, 0.5713], ["C", "2i", 0.2656, 0.2732, 0.7514], ["C", "2i", 0.3161, 0.5943, 0.2939], ["C", "2i", 0.3679, 0.7334, 0.0546], ["C", "2i", 0.369, 0.6591, 0.5722], ["C", "2i", 0.3777, 0.0477, 0.6562], ["C", "2i", 0.3775, 0.1425, 0.7468], ["C", "2i", 0.3948, 0.6004, 0.1595], ["H", "2i", 0.0057, 0.3119, 0.9697], ["H", "2i", 0.0676, 0.4095, 0.672], ["H", "2i", 0.0987, 0.9535, 0.2415], ["H", "2i", 0.2299, 0.6609, 0.8513], ["H", "2i", 0.2363, 0.9625, 0.0027], ["H", "2i", 0.2747, 0.2588, 0.0283], ["H", "2i", 0.2679, 0.0081, 0.5013], ["H", "2i", 0.2656, 0.3508, 0.8189], ["H", "2i", 0.3334, 0.4884, 0.3748], ["H", "2i", 0.4021, 0.7156, 0.6439], ["H", "2i", 0.3998, 0.5299, 0.6016], ["H", "2i", 0.4309, 0.7396, 0.95], ["H", "2i", 0.4344, 0.7082, 0.4697], ["H", "2i", 0.4661, 0.9477, 0.6503], ["H", "2i", 0.4653, 0.1162, 0.8113], ["H", "2i", 0.4766, 0.5001, 0.1368], ["N", "2i", 0.2016, 0.6933, 0.5752], ["F", "2i", 0.3349, 0.2243, 0.2666]], "relaxed_in": "r²SCAN+rVV10", "starting_structure": "a measured one from the Crystallography Open Database"}, "values": {"r²SCAN_gap_without_the_coupling_eV": 2.87, "r²SCAN_gap_with_the_coupling_eV": 2.87, "valence_top_at": "zone-boundary point k = (0.5, 0, 0)", "conduction_bottom_at": "near k = (−0.33, 0.13, 0.46)", "valence_spin_splitting_meV": 0, "valence_spin_splitting_coefficient_α_eV_Å": 0, "conduction_spin_splitting_meV": 0, "conduction_spin_splitting_coefficient_α_eV_Å": 0}, "ground_state": {"method": "r²SCAN+rVV10", "program": "dft", "energy_above_hull_meV_per_atom": 197, "magnetic_order": "none"}, "notes_on_the_results": {"notes": ["Without the coupling, neither edge is a threefold level that lies clear of the other bands, so no split-off energy is given.", "The remaining notes are on the crystal's structure and ground state.", "Its volume ends 5% smaller than in the measured structure from which it began. The calculation leaves out thermal and zero-point expansion."]}, "run_times": {"this_property": ["r²SCAN single point, 2 runs (78 atoms): 11 s (18 k-points) and 49 s (60 k-points) on 16 vCPUs (Intel Xeon).", "r²SCAN single point with band energies, 3 runs (78 atoms, 18 k-points): from 18 s (bands at 15 k-points) to 96 s (bands at 95 k-points) on 16 vCPUs (Intel Xeon), summing to 2.6 min.", "r²SCAN+SOC single point with band energies (78 atoms, 18 k-points, with a search for the band edges over many further k-points): 29 s on 16 vCPUs (Intel Xeon).", "Together these used 66 vCPU-minutes."]}}